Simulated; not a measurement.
{"formula": "Ti6FeIn2", "space_group": "Amm2", "property": "relaxed structure and formation energy", "method": {"name": "r²SCAN", "program": "dft", "known_error": "On magnetic metals in our tests, it missed measured formation enthalpies by 0.08 eV per atom and volumes by 2% on average. Its competing phases and elements may have used any of our builds. Put on one zero, their energies agreed within 0.13 meV per atom in nine of ten, but about one magnetic run in fifty ended in another state."}, "notes": ["A learned potential took the relaxation's first steps, and DFT finished it. No distortion of lower symmetry was looked for, except any that an order of spins or orbitals brings, so the crystal may be unstable against one.", "The hull is built from a list of measured and predicted phases of these elements, in the same method. Most of those were relaxed by a learned potential and then loosely by DFT, which in a few left the potential's cell as it was.", "In our tests the cohesive energies of 22 transition metals missed by 0.4 eV per atom on average, and a compound carries its elements' errors in proportion.", "The states at the Fermi level are averaged over about 0.1 eV.", "A label such as Ti1 counts that element's sites, in the structure's order.", "Our list of phases has no other structure of this formula, so none was compared.", "r²SCAN puts the magnetic metals Cr, Fe and Co too low in energy beside many of their compounds, so one that has been made can seem unstable, most of all where that element is among its competing phases. In our tests, the formation energies of CoSb, Co₂P, Zr₂Co, HfCo₂, FeGe, FeSi and Cr₃Si lay about 0.1 to 0.2 eV per atom above measured ones, but those of Pt's alloys with Cr or Fe (CrPt₃, FePt, FePt₃ and Fe₃Pt) lay about as far below.", "r²SCAN can give a metal moments that are too large, or that the real one lacks, and can choose the wrong order."], "caution": "Some of these results are doubtful; see the notes after them.", "structure": {"cell": {"a": 3.112, "b": 13.496, "c": 7.577}, "sites": [["Ti", "2a", 0, 0, 0], ["Ti", "2b", 0.5, 0, 0.4175], ["Ti", "4d", 0, 0.1868, 0.463], ["Ti", "4e", 0.5, 0.1284, 0.7594], ["Fe", "2a", 0, 0, 0.6702], ["In", "4e", 0.5, 0.1613, 0.1453]], "relaxed_in": "r²SCAN", "before_relaxation": {"source": "a calculated one from the Alexandria database", "space_group": "P-62m", "cell": {"a": 7.668, "c": 3.141}, "sites": [["Ti", "3f", 0.3638, 0, 0], ["Ti", "3g", 0.7589, 0, 0.5], ["Fe", "1a", 0, 0, 0], ["In", "2d", "1/3", "2/3", 0.5]]}}, "values": {"formation_energy_eV_per_atom": -0.149, "energy_above_hull_meV_per_atom": 65, "cohesive_energy_eV_per_atom": 4.32, "band_gap_eV": 0.0, "states_at_fermi_level_per_eV_per_atom": 0.77, "unenhanced_sommerfeld_coefficient_mJ_per_K2_per_mol_of_atoms": 1.82, "density_g_per_cm3": 5.98, "volume_Å3_per_atom": 17.68, "magnetic_order": "antiferromagnetic", "kind_of_order_is_decided_in_this_method": true, "net_moment_μB_per_formula_unit": 0.0, "dimensions_of_bonding": 3, "is_polar": true, "nearest_neighbours_Å": {"Ti–Fe": 2.42, "Ti–Ti": 2.84, "Ti–In": 2.89}, "neighbours": {"Ti1": "1 Fe at 2.50 Å, 4 In at 2.89 Å and 6 Ti (4 at 2.96 and 2 at 3.11 Å)", "Ti2": "2 Fe at 2.47 Å (78° apart), 8 Ti (4 at 2.98, 2 at 3.11 and 2 at 3.12 Å) and 2 In at 3.00 Å", "Ti3": "8 Ti at 2.84 to 3.32 Å, 4 In (2 at 2.89 and 2 at 2.92 Å) and 1 Fe at 2.97 Å", "Ti4": "2 Fe at 2.42 Å (80° apart), 9 Ti at 2.84 to 3.32 Å and 2 In at 2.96 and 2.97 Å", "Fe": "9 Ti (7 at 2.42 to 2.50 and 2 at 2.97 Å)", "In": "9 Ti at 2.89 to 3.00 Å and 2 In at 3.11 Å"}, "shortest_distances_of_other_pairs_Å": {"Fe–Fe": 3.11}, "lowest_mixture_of_other_formulas": [{"formula": "Ti3In", "space_group": "I4/mmm", "share_of_atoms": 0.444, "formation_energy_eV_per_atom": -0.197, "structure_is_from": "the Materials Project"}, {"formula": "Ti2In", "space_group": "I4/mmm", "share_of_atoms": 0.333, "formation_energy_eV_per_atom": -0.227, "structure_is_from": "OQMD"}, {"formula": "TiFe", "space_group": "Pm-3m", "share_of_atoms": 0.222, "formation_energy_eV_per_atom": -0.228, "structure_is_from": "the Materials Project"}], "energy_above_that_mixture_meV_per_atom": 65}, "notes_on_the_results": {"notes": ["The crystal's relaxation began in space group P-62m with 9 atoms in the primitive cell, and didn't keep that symmetry.", "The formation energy is relative to ω-Ti (lower in r²SCAN than its usual form), ferromagnetic bcc Fe and tetragonal In.", "Against the structure on which the magnetic orders were first compared, the lowest one's relaxation strains the crystal by up to 2.0% and shifts atoms by up to 0.18 Å."]}, "run_times": {"relaxation_and_ground_state": ["The learned potential PET-OMat, first guess at the structure, which DFT may not use (9 atoms): 10 s on 4 vCPUs (AMD EPYC).", "r²SCAN single point, 12 runs (9 atoms): from 9 s (325 k-points, light settings) to 67 s (784 k-points, spin-polarised) on 4 vCPUs, summing to 7.3 min.", "r²SCAN single point, 11 runs (spin-polarised): from 17 s (18 atoms, 150 k-points, light settings) to 8.8 min (36 atoms, 192 k-points, light settings) on 16 vCPUs, summing to 17 min.", "r²SCAN relaxation, 6 runs (spin-polarised): from 18 s (9 atoms, 300 k-points, 5 steps) to 2.5 min (18 atoms, 135 k-points, 8 steps) on 16 vCPUs (AMD EPYC), summing to 6.6 min.", "r²SCAN single point (36 atoms, 100 k-points, spin-polarised, light settings): 3.4 min on 16 vCPUs (AMD EPYC).", "r²SCAN single point, 2 runs (9 atoms, spin-polarised, light settings): 3.3 min (300 k-points) and 5.8 min (432 k-points) on 4 vCPUs (AMD EPYC).", "r²SCAN single point with band energies (18 atoms, 512 k-points, bands at 132 k-points, spin-polarised): 2.3 min on 16 vCPUs (AMD EPYC).", "Together these used 9.0 vCPU-hours."]}}